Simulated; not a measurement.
{"material": "amorphous C₈₆H₁₄ at 2.165 g/cm³", "family": "covalent amorphous films", "design": {"base": "C", "second": "H", "second_percent": 14, "third": null, "third_percent": 0, "fourth": null, "fourth_percent": 0, "packing": 68}, "nominal_atomic_percent": {"C": 86.0, "H": 14.0}, "method": "One cell of this glass, which learned potentials quenched from the melt and DFT then relaxed. One cell's values scatter about the glass's. Springs hindered gas molecules from forming while it was hot, and where there is Si they also hinder any O from bonding to C or H. The density is an input. So fast a quench leaves far more dangling bonds than a real film has, and the composition may really crystallise or unmix. VASP then calculated the cells in r²SCAN+rVV10 at one k-point, without spin. A cell counts as relaxed if no force is over 0.15 eV/Å. A learned potential proposes how the ions follow a strain or a field, and directions in which it slides are pinned. That can leave one cell's modulus a fifth too high. The moduli are Voigt's averages, an upper bound. Neighbours are counted within 0.4 Å of the sum of their covalent radii but not across four-membered rings, and their means are over the atoms other than hydrogen. The mean bond length averages each kind of bond's median, and leaves out bonds to hydrogen. The formation energy is from the elements' crystals and molecules, whose runs had their own cutoff and k-meshes, with no correction. The electrons' responses are plain r²SCAN's. The spectrum is of independent electrons on a finer mesh, with the empty bands raised by HSE06's shift. The index is at 633 nm, from ε∞ in a finite field, with that spectrum's dispersion. A defect's absorption can pull a cell's index below √ε∞.", "check_against_measurements": {"summary": "Against measurements on deposited films, at their measured densities, this method's mean error, and its root-mean-square error in a change, were: Young's modulus 15% high and 31% (9 cases, and 4 with no value); index 31% high and 76% (10 cases, and 7 with no value); dielectric constant κ 4% low and 23% (13 cases, and 1 with no value). Over amorphous materials of all sorts, they were 1% high and 2% for 50 bond lengths, and 1% high and 13% for 53 coordination numbers. The index did no better than predicting no change. No formation energy or thermal conductivity was compared.", "properties": {"Young's modulus": {"bar": "missed, with an error in a change of 31%, against a bar of 22% and 143% for predicting no change", "least_change_taken_as_resolved": "37%"}, "dielectric constant κ": {"bar": "missed, with an error in a change of 23%, against a bar of 15% and 40% for predicting no change", "least_change_taken_as_resolved": "27%"}, "mean bond length": {"bar": "missed, with an error in a change of 2.7% among films, against a bar of 2% and 22% for predicting no change", "least_change_taken_as_resolved": "4%"}, "mean coordination number": {"bar": "missed, with an error in a change of 13% (15% among films), against a bar of 10% and 69% for predicting no change", "least_change_taken_as_resolved": "17%"}}, "failed": {"refractive index": "an error in a change of 76%, against a bar of 3.5% and 18% for predicting no change"}}, "atoms_in_the_cell": {"C": 97, "H": 16}, "density_g_per_cm3": 2.165, "youngs_modulus_gpa": 224.498, "mean_coordination": 3.196, "mean_bond_length_angstrom": 1.445, "formation_energy_ev_per_atom": 0.47, "pressure_gpa": 5.725, "bulk_modulus_gpa": 169.878, "shear_modulus_gpa": 87.712, "hse06_gap_between_levels_at_gamma_ev": 0.438, "failures": ["It gave no response to a field. Its ε∞ was very uneven or far too large, as a level in the gap can make it, and is left out."], "structure_from_the_learned_potential": {"cubic_cell_side_angstrom": 9.676, "positions_angstrom": {"C": [[3.949, 8.177, 4.025], [0.043, 0.738, 0.231], [0.46, 2.101, 7.202], [7.481, 7.861, 7.155], [8.906, 2.372, 1.792], [1.181, 4.105, 2.156], [4.285, 0.967, 1.429], [0.369, 4.506, 6.499], [7.133, 4.342, 2.736], [7.223, 9.569, 3.756], [6.829, 6.461, 4.045], [5.865, 8.64, 0.609], [2.585, 0.498, 3.056], [8.402, 0.895, 9.201], [1.372, 6.447, 0.345], [9.135, 0.463, 5.846], [0.777, 7.339, 4.251], [4.47, 3.598, 4.243], [2.911, 8.228, 9.324], [8.206, 8.341, 1.821], [3.815, 7.128, 3.183], [2.374, 2.779, 4.904], [5.608, 1.354, 5.242], [6.726, 3.418, 1.682], [4.701, 2.38, 4.938], [4.608, 9.161, 1.115], [7.644, 2.528, 1.144], [1.048, 8.035, 7.877], [8.231, 1.475, 5.434], [6.339, 5.235, 3.567], [3.302, 2.649, 0.272], [6.966, 7.377, 8.418], [5.397, 3.511, 1.011], [3.526, 8.182, 0.886], [6.796, 8.718, 1.662], [1.183, 1.653, 9.482], [3.15, 7.249, 1.864], [1.386, 9.382, 7.35], [7.227, 9.08, 5.198], [3.032, 3.755, 4.173], [4.208, 4.459, 8.661], [4.919, 8.792, 8.1], [9.48, 3.14, 6.507], [4.848, 0.078, 2.511], [4.051, 5.317, 7.529], [8.706, 7.786, 6.6], [0.197, 5.607, 7.484], [6.542, 4.98, 8.882], [2.768, 0.034, 7.321], [3.51, 0.889, 6.376], [4.498, 2.308, 0.867], [7.892, 4.876, 8.913], [5.901, 8.253, 8.991], [0.324, 5.453, 0.236], [1.287, 0.275, 3.565], [8.427, 2.81, 5.691], [8.66, 9.031, 3.14], [1.669, 5.403, 2.734], [4.873, 0.53, 6.16], [7.429, 1.692, 9.665], [0.434, 0.728, 6.784], [2.768, 0.868, 1.621], [3.091, 3.686, 9.037], [2.39, 6.407, 5.963], [9.41, 3.669, 2.235], [1.253, 6.988, 5.668], [0.608, 6.08, 3.498], [6.584, 8.607, 6.351], [1.716, 7.521, 9.041], [8.994, 5.683, 3.526], [3.94, 5.755, 3.631], [2.778, 5.016, 3.608], [5.14, 6.131, 7.233], [3.35, 1.982, 5.504], [1.591, 4.74, 7.364], [5.416, 4.264, 9.348], [2.78, 5.514, 6.903], [5.451, 9.173, 6.852], [6.209, 6.135, 8.088], [9.057, 7.985, 4.217], [6.256, 9.381, 2.719], [5.018, 4.861, 3.886], [0.381, 4.358, 1.037], [1.152, 2.498, 8.363], [8.49, 4.539, 2.89], [2.106, 6.368, 1.571], [0.293, 7.083, 6.95], [7.016, 0.916, 4.865], [3.556, 8.985, 8.276], [9.11, 5.342, 8.752], [2.248, 1.8, 0.64], [1.905, 3.685, 8.32], [8.685, 8.739, 5.466], [8.142, 6.721, 4.049], [0.129, 0.339, 2.843], [3.73, 9.505, 3.439], [9.565, 1.165, 1.661]], "H": [[7.772, 3.565, 5.275], [4.786, 4.18, 1.64], [1.557, 7.917, 3.781], [0.394, 9.389, 0.138], [2.397, 9.593, 1.222], [4.325, 8.001, 5.018], [8.803, 8.608, 0.964], [5.034, 6.868, 6.459], [0.465, 4.86, 5.479], [8.294, 7.259, 1.907], [1.309, 2.668, 4.971], [1.272, 9.535, 4.555], [7.743, 7.191, 9.144], [6.491, 1.741, 9.127], [8.215, 0.28, 8.335], [1.892, 3.296, 2.135]]}}, "structure_relaxed_by_dft": {"cubic_cell_side_angstrom": 9.676, "positions_angstrom": {"C": [[3.954, 8.209, 4.071], [0.014, 0.711, 0.238], [0.439, 2.093, 7.208], [7.501, 7.881, 7.161], [8.896, 2.355, 1.775], [1.169, 4.112, 2.177], [4.297, 0.981, 1.436], [0.336, 4.505, 6.512], [7.118, 4.389, 2.608], [7.244, 9.583, 3.742], [6.818, 6.469, 3.932], [5.87, 8.59, 0.628], [2.617, 0.505, 3.074], [8.392, 0.843, 9.164], [1.392, 6.458, 0.362], [9.146, 0.462, 5.823], [0.764, 7.323, 4.258], [4.472, 3.619, 4.247], [2.941, 8.216, 9.356], [8.239, 8.324, 1.81], [3.802, 7.156, 3.239], [2.395, 2.781, 4.943], [5.604, 1.378, 5.251], [6.754, 3.442, 1.562], [4.711, 2.412, 4.985], [4.633, 9.126, 1.149], [7.675, 2.539, 1.041], [1.074, 8.032, 7.894], [8.232, 1.474, 5.423], [6.317, 5.271, 3.464], [3.284, 2.64, 0.254], [6.965, 7.374, 8.406], [5.409, 3.5, 0.926], [3.553, 8.155, 0.92], [6.821, 8.681, 1.669], [1.147, 1.656, 9.504], [3.151, 7.241, 1.911], [1.395, 9.388, 7.363], [7.228, 9.085, 5.188], [3.048, 3.765, 4.179], [4.188, 4.43, 8.604], [4.927, 8.794, 8.119], [9.457, 3.134, 6.518], [4.878, 0.081, 2.497], [4.017, 5.302, 7.48], [8.725, 7.797, 6.6], [0.192, 5.606, 7.509], [6.533, 4.969, 8.816], [2.776, 0.059, 7.363], [3.522, 0.916, 6.444], [4.488, 2.307, 0.853], [7.873, 4.865, 8.933], [5.908, 8.239, 8.999], [0.308, 5.489, 0.254], [1.314, 0.269, 3.585], [8.421, 2.813, 5.675], [8.683, 9.025, 3.133], [1.649, 5.402, 2.766], [4.875, 0.554, 6.203], [7.42, 1.662, 9.598], [0.436, 0.721, 6.778], [2.771, 0.867, 1.631], [3.063, 3.685, 9.027], [2.397, 6.358, 5.878], [9.396, 3.656, 2.245], [1.254, 6.984, 5.67], [0.582, 6.053, 3.531], [6.602, 8.626, 6.366], [1.749, 7.507, 9.064], [8.973, 5.633, 3.612], [3.941, 5.783, 3.681], [2.759, 5.042, 3.68], [5.089, 6.171, 7.24], [3.371, 2.039, 5.579], [1.564, 4.73, 7.357], [5.401, 4.22, 9.245], [2.748, 5.488, 6.875], [5.465, 9.194, 6.879], [6.177, 6.15, 8.069], [9.048, 7.977, 4.207], [6.294, 9.392, 2.702], [5.021, 4.877, 3.888], [0.344, 4.398, 1.058], [1.114, 2.497, 8.382], [8.46, 4.536, 2.886], [2.111, 6.367, 1.604], [0.319, 7.101, 6.967], [7.014, 0.923, 4.854], [3.572, 8.986, 8.309], [9.091, 5.374, 8.776], [2.235, 1.794, 0.644], [1.87, 3.686, 8.325], [8.689, 8.735, 5.452], [8.136, 6.713, 4.064], [0.165, 0.329, 2.86], [3.764, 9.524, 3.453], [9.541, 1.146, 1.677]], "H": [[7.769, 3.57, 5.251], [4.819, 4.19, 1.558], [1.549, 7.889, 3.776], [0.402, 9.371, 0.157], [2.388, 9.595, 1.226], [4.365, 8.059, 5.058], [8.818, 8.593, 0.94], [4.955, 6.96, 6.518], [0.412, 4.862, 5.49], [8.356, 7.24, 1.899], [1.33, 2.632, 4.989], [1.313, 9.524, 4.579], [7.736, 7.16, 9.139], [6.467, 1.694, 9.076], [8.225, 0.208, 8.304], [1.907, 3.32, 2.115]]}}, "run_times": ["melt and quenches on learned NEPs in LAMMPS, and an anneal on PET-MAD-S 1.6, 6 runs (113 to 114 atoms): 3,423 to 3,689 s each on 4 vCPUs (Intel Xeon).", "r²SCAN+rVV10 relaxation in VASP, 4 runs (113 to 114 atoms): 318 to 892 s each on 16 vCPUs (AMD EPYC, Intel Xeon).", "r²SCAN response to a field in VASP (113 atoms): 1,201 s on 16 vCPUs (Intel Xeon).", "r²SCAN+rVV10 force constants in VASP (113 atoms): 445 s on 16 vCPUs (Intel Xeon).", "r²SCAN+rVV10 elastic constants in VASP, 4 runs (113 to 114 atoms): 475 to 1,004 s each on 16 vCPUs (AMD EPYC, Intel Xeon).", "HSE06 levels in VASP, 3 runs (113 to 114 atoms): 48 to 90 s each on 16 vCPUs (AMD EPYC, Intel Xeon).", "r²SCAN optical spectrum in VASP, 3 runs (113 to 114 atoms): 226 to 279 s each on 16 vCPUs (Intel Xeon).", "r²SCAN response to a field in VASP, with no result, 2 runs: 42 to 1,676 s each on 16 vCPUs (AMD EPYC, Intel Xeon)."]}